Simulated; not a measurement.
{"formula": "La4Ni3Sb8", "space_group": "P-4m2", "property": "plasma frequency and Fermi velocity", "method": {"name": "r²SCAN+rVV10", "program": "The DFT code and BoltzTraP2 26.3.1", "known_error": "In our tests on 28 metals, its plasma frequencies missed the measured ones by 13% in the median and were mostly too high, most of all in the magnets Fe and FeSn, at 1.7 and 2.6 times the measured."}, "notes": ["BoltzTraP2 interpolated the bands from 6510 irreducible k-points. The sums over the Fermi surface are at 300 K, without spin–orbit coupling. The plasma frequency is Drude's, unscreened. All electrons are taken to have one mean free path λ, which isn't calculated. Correlations that make electrons heavier are left out."], "structure": {"cell": {"a": 4.397, "c": 19.94}, "sites": [["La", "2g", 0, 0.5, 0.1217], ["La", "2g", 0, 0.5, 0.617], ["Ni", "1a", 0, 0, 0], ["Ni", "1b", 0.5, 0.5, 0], ["Ni", "1c", 0.5, 0.5, 0.5], ["Sb", "2e", 0, 0, 0.2515], ["Sb", "2f", 0.5, 0.5, 0.2523], ["Sb", "2g", 0, 0.5, 0.4413], ["Sb", "2g", 0, 0.5, 0.9372]], "relaxed_in": "r²SCAN+rVV10", "starting_structure": "a calculated one from the Alexandria database"}, "values": {"plasma_frequency_eV": 3.36, "rms_fermi_velocity_1e5_m_per_s": 4.19, "resistivity_times_mean_free_path_1e-16_ohm_m2": 20.6, "lowest_plasma_frequency_eV": 0.84, "highest_plasma_frequency_eV": 4.07, "resistivity_times_mean_free_path_along_best_axis_1e-16_ohm_m2": 14.1, "resistivity_times_mean_free_path_along_worst_axis_1e-16_ohm_m2": 259}, "ground_state": {"method": "r²SCAN+rVV10", "program": "dft", "energy_above_hull_meV_per_atom": 25, "magnetic_order": "none"}, "notes_on_the_results": {"notes": ["The plasma frequency is 4.07 eV in the ab plane and 0.84 along c, with a root mean square of 3.36. On their own k-mesh, these sums have 0.63 states per eV and atom at the Fermi level.", "The resistivity times λ is 14.1 × 10⁻¹⁶ Ω m² in the ab plane and 259 along c, with a harmonic mean of 20.6."]}, "run_times": {"this_property": ["r²SCAN+rVV10 single point with band energies, 21 runs (15 atoms, 128 k-points): from 23 s (bands at 40 k-points) to 4.5 min (bands at 930 k-points) on 16 vCPUs, summing to 40 min.", "BoltzTraP2, band interpolation and Boltzmann transport, 6 runs (15 atoms): from 7 s (10 bands, 40 irreducible k-points) to 52 s (10 bands, 2,420 irreducible k-points) on 4 vCPUs (Intel Xeon), summing to 93 s.", "BoltzTraP2, band interpolation and Boltzmann transport (15 atoms, 10 bands, 6,510 irreducible k-points): 3.6 min on 32 vCPUs (AMD EPYC).", "Together these used 13 vCPU-hours."]}}